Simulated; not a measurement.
{"formula": "OsTe2", "space_group": "Pnnm", "property": "point defect", "of": {"defect": "N on Te's site"}, "method": {"name": "r²SCAN supercell at one k-point, searched from several starting structures in PBEsol, corrected for its size, and set against HSE06's band edges", "program": "VASP 6.6.1, with our DFT code for the band edges and the permittivity, and pydefect 0.10.1 for the correction", "known_error": "Twenty-four acceptors' levels were 0.26 eV from measured ones on average, and mostly too deep; formation energies were 0.5 eV off for Schottky and Frenkel pairs, nearly all in halides, and a like calculation of neutral oxygen vacancies was 0.8 eV off."}, "notes": ["Charges from +3 to −1 were calculated, in a supercell of 48 atoms whose images lie 10.6 Å apart. There, at one mean-value k-point, away from Γ, VASP relaxed 19 defect structures with PBEsol, and then, with r²SCAN, the best at each charge that the defect held. A relaxation stops, often at its first step in the second functional, once it is predicted to gain under 4 meV more in the first or 8 meV in the second, and that gain is counted. One that runs out of steps may have up to 50 meV left. The size correction (after Kumagai and Oba) uses a static permittivity of 18 to 27 by axis.", "This method has missed carriers that trap themselves on low-spin Co in its oxides, so it may miss one on Os here, and a level near a band edge may in truth be deeper.", "N₂ is taken as no richer than at 1000 K and 1 bar, and all else is at 0 K.", "Only the nearest neighbours are listed, so longer bonds may be left out."], "caution": "Some of these results are doubtful; see the notes after them.", "values": {"host_band_gap_eV": 1.12, "stable_charges": [1, 0], "further_charges_may_be_stable": true, "transition_levels": [{"charges": "+1/0", "above_valence_band_eV": 1.01, "below_conduction_band_eV": 0.11}], "formation_energy_with_fermi_level_at_valence_band_top_eV": {"+1": 4.28, "0": 5.29, "-1": 6.44}, "formation_energy_with_fermi_level_in_mid_gap_eV": 4.84, "growth_for_these_energies": {"favours_the_defect": "most", "chemical_potentials_from_elements_at_0_K_eV": {"N": -1.03, "Te": -0.22}, "in_equilibrium_with": ["N₂ gas at 1000 K and 1 bar", "elemental Os"]}, "unpaired_electrons": {"+1": 0, "0": 1}}, "structure": {"cell": {"a": 5.32, "b": 6.436, "c": 4.072}, "sites": [["Os", "2a", 0, 0, 0], ["Te", "4g", 0.2224, 0.367, 0]], "relaxed_in": "r²SCAN", "starting_structure": "a calculated one from the Materials Cloud three-dimensional crystals database, as copied in the data set Massive Atomic Diversity"}, "ground_state": {"method": "r²SCAN", "program": "our DFT code", "energy_above_hull_meV_per_atom": 0, "magnetic_order": "none"}, "notes_on_the_results": {"notes": ["Aligned by the mean electrostatic potential, HSE06's valence-band top lies 0.30 eV below r²SCAN's, and its conduction-band bottom 0.07 eV above r²SCAN's, whose gap is 0.75 eV with the supercell's settings. These values leave out spin–orbit coupling, which narrows the ground state's gap by 0.03 eV. Unless it is said below, a deep level stays put while those edges move, so its depth changes by that edge's shift.", "No negative state was found to be stable in the gap (though the crossing (0/−1) lies only 0.03 eV inside the conduction band). At a charge of 0 the electron has a wide orbital made of the band's own states, so that electron's energy is counted from the conduction-band bottom, and moves with it from r²SCAN to HSE06.", "At a charge of 0, with one unpaired electron and 43% of the atoms' spin on one Os, it has 2 Os at 1.86 Å, where Te had 3 Os at 2.65 Å and 1 Te at 2.92 Å (of which 1 Os is now 3.54 Å away and 1 Te is now 3.26 Å away), and lies 0.9 Å off the site. At a charge of +1, it has 2 Os at 1.86 Å, where Te had 3 Os at 2.65 Å and 1 Te at 2.92 Å (of which 1 Os is now 3.49 Å away and 1 Te is now 3.26 Å away), and lies 0.9 Å off the site. At a charge of +2, with one unpaired electron and 76% of the atoms' spin on one Te and three Os, it has 2 Os at 1.86 Å, where Te had 3 Os at 2.65 Å and 1 Te at 2.92 Å (of which 1 Os is now 3.49 Å away and 1 Te is now 3.45 Å away), and lies 0.9 Å off the site.", "At a charge of −1 it or the atoms near it can rearrange, but the best such structure that was found misses being stable by 0.03 eV where it comes nearest: it has 3 Os at 2.34 to 2.75 Å and 1 Te at 2.36 Å, where Te had 3 Os at 2.65 Å and 1 Te at 2.92 Å.", "At a charge of +2 the last hole lies on the host, is repelled by the defect, and is bound by less than the valence-band top moves from r²SCAN to HSE06, so that charge isn't counted. Whether a charge more positive than +1 is stable isn't known, since that turns on an energy that this method can't give.", "These numbers aren't settled, and are only for information. With the Fermi level at the valence-band top, the formation energy came out at 4.06 eV at a charge of +3 and 4.03 eV at +2. Counted from the valence-band top, the runs put the level (+2/+1) at 0.25 eV.", "The remaining notes are on the crystal's structure and ground state.", "Without spin–orbit coupling, a narrow gap in r²SCAN of a compound of Sb, Te, Hg or Tl can be too wide as well as too narrow."]}, "run_times": {"this_property": ["Our DFT code, r²SCAN single point (6 atoms, 72 k-points): 5 s on 4 vCPUs (AMD EPYC).", "Our DFT code, HSE06 single point with band energies (6 atoms, 128 k-points, bands at 6 k-points): 76 s on 16 vCPUs (Intel Xeon).", "Our DFT code, HSE06 single point (6 atoms, 128 k-points): 75 s on 16 vCPUs (Intel Xeon).", "Our DFT code, r²SCAN single point with band energies (6 atoms, 180 k-points, bands at 4 k-points): 7 s on 4 vCPUs (AMD EPYC).", "Our DFT code, r²SCAN DFPT Γ-point phonons, permittivity and Born charges with their ground state (6 atoms, 160 k-points, further k-points of its own for the field's response): 35 s on 16 vCPUs (AMD EPYC).", "pydefect, finite-size charge corrections, 19 runs: 2 to 4 s each on 4 vCPUs, summing to 54 s.", "Its runs, timed or not, include those on the perfect crystal, and any on an element, but not those behind its hull of competing phases."]}}